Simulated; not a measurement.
{"formula": "LaRh4Ga6", "space_group": "P-6m2", "property": "Bader charges", "method": {"name": "r²SCAN, with Bader's analysis of the density", "program": "our DFT code", "known_error": "In our tests on over 100 crystals, our DFT code's and VASP's mean charges of an element differed by 0.01 e in the median, and by about 0.3 e at most, in perchlorates, where our DFT code's match a calculation with all the electrons."}, "notes": ["Sites are numbered by element in the order of the structure's list, and are given only where an element's atoms differ by 0.05 e or more.", "A Bader charge is not an oxidation state: in a salt it's usually smaller, and in an alloy it also counts how the atoms share the space.", "Our own script averages the atoms' charges, and gives any maximum of the density on a bond between two like atoms of a non-metal or metalloid to those atoms.", "Electrons between the atoms, as in an electride, count as an atom's unless the density has a maximum there."], "values": {"mean_charges_e": {"La": 1.57, "Rh": -0.95, "Ga": 0.37}, "charges_of_unlike_sites_e": {"Rh1": -1.11, "Rh2": -0.89, "Ga1": 0.46, "Ga2": 0.28}, "mean_basin_volumes_Å3": {"La": 21.0, "Rh": 19.2, "Ga": 14.0}}, "structure": {"cell": {"a": 7.281, "c": 3.97}, "sites": [["La", "1a", 0, 0, 0], ["Rh", "1c", "1/3", "2/3", 0], ["Rh", "3k", 0.7949, 0.2051, 0.5], ["Ga", "3j", 0.5342, 0.4658, 0], ["Ga", "3k", 0.1984, 0.8016, 0.5]], "relaxed_in": "r²SCAN", "starting_structure": "a calculated one from the Alexandria database"}, "ground_state": {"method": "r²SCAN", "program": "our DFT code", "energy_above_hull_meV_per_atom": 84, "magnetic_order": "none"}, "run_times": {"this_property": ["Our DFT code, r²SCAN single point with Bader charges (11 atoms, 637 k-points): 49 s on 4 vCPUs (AMD EPYC)."]}}